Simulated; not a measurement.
{"what": "Modifying a surface, as before an etch: added HF, on 4H-SiC(0001), with one H on each top Si atom", "coverage": "2 HF molecules in the cell, which is 2.0 per nm², or 1/6 for each (1×1) cell of the unreconstructed face", "series": "The coverage changes, through 1, 2, 3, 4 and 6 in the cell.", "method": "Plane-wave PAW DFT in our DFT code, with a smooth cutoff centred on 570 eV, a Γ-centred 3×3 mesh, a dipole correction, and Gaussian smearing of 0.02 eV, extrapolated to zero. Slabs and gases were relaxed in r²SCAN+rVV10. RPBE, rev-vdW-DF2 and HSE06 are single points on the r²SCAN+rVV10 structures and lattice, and of those only rev-vdW-DF2 has dispersion. The cell keeps the untreated lattice, so a modified layer can be strained. Energies have no zero-point, thermal or spin–orbit terms, and none is a barrier. Each slab's energy had a search for lower electronic states, spin-polarised ones included (a lighter one in HSE06). Each gas is the lowest of a few shapes, in each functional's own lowest spin, which needn't be the measured ground state.", "starting_surface": "C₄₈H₂₄Si₄₈, over 98.3 Å². The slab was cut from the bulk crystal, with 4 bilayers and an H-capped back. The lowest bilayer and its H are held. It ends on a hexagonally stacked bilayer, which is one of this polytype's two sorts of terrace.", "search": "Basin hopping with short anneals, on the learned potentials PET-MAD-XS and PET-MAD-S (1.6), which have no spin, tried 5,701 structures, with the added atoms on the surface, in its bonds and beneath it. From the lowest, 400 more were tried on another learned potential. The lowest structures with other added elements were also tried here, first on a learned potential. The surface's own atoms could move, but none was added or lost. A structure didn't count if a molecule had come off (but for a hydride that hydrogen bonds hold), if two like added atoms had bonded, if one lay among the held atoms, or if it stood over 6 Å above the starting top. DFT calculated 14 of them and relaxed 10, with PET-MAD-S choosing the optimiser's steps. The lowest in this cell needn't be the real surface's form, nor one that it can reach.", "known_errors": "This kind's check against measurements passed for structures, and missed for energies and levels. In r²SCAN+rVV10, 25 bond lengths of adatoms on metals, Si and Ge were off by a mean 1.3% (0.03 Å), and the commonest site was right in all 30 layers, though for I on Ni(100) the lowest structure was a rebuilt one, and not the measured overlayer. It overbound H, O, Cl and I on metals by a mean 12% of the bond to the free atom (0.41 eV in 14 cases, against a mark of 8%), and by 28% in the four with a halogen. On those 14, rev-vdW-DF2 erred by 12% and RPBE by 5%. They take the lowest calculated coverage, which can be below the measured one. In r²SCAN+rVV10, eight changes of a work function, ionisation energy or electron affinity were off by a mean 38% (0.51 eV, against a mark of 25%), and 11 of 12 measured signs were right. The largest error was 87% (2.6 eV), for O on diamond, where the search found a rebuilt layer that the real surface needn't have. No binding energy was checked on a semiconductor. Against nine measured enthalpies of reactions among main-group gases, the bare electronic energies were off by a mean 2% (0.16 eV) in r²SCAN+rVV10, 8% in RPBE, 5% in rev-vdW-DF2 and 2% in HSE06. Against four of tungsten's fluorides, which also lack spin–orbit coupling, r²SCAN+rVV10 overbound by a mean 7% (0.9 eV). Removal energies haven't been checked against measurements, and aren't etch rates. They can jump by several eV between coverages, with how well the hole heals. Of about 1,600 whose remaining atoms another calculation also reached, a fifth were over 10% lower with the rest in its lowest known form. RPBE's removal energies can be far below the others'. In one test each on Si, TiN and HfO₂, relaxing the slabs in RPBE at its own volume raised them by 1, 5 and 19% (up to 0.65 eV), which closed under a fifth of that difference. A second search, twice as hard and from another seed, ended over 0.05 eV a cell above or below the first in 3 of 78 plain overlayers, and in 33 of 76 rebuilt layers. Those 33 differed by a median 3% of the mean reaction energy (0.04 eV), and four by over 10%. On the same structures and one k-point, VASP differed from our DFT code by a mean 0.7% in both 173 reaction energies (0.01 eV) and 100 removal energies (0.03 eV). Lower structures can still have been missed. A rebuilt layer's shift of levels depends on the structure that its search ended in, which all the methods share. In 76 such layers a second search moved it by a mean 22% (0.24 eV) in r²SCAN+rVV10, and by up to 2 eV, with a change of sign. It moved 78 plain overlayers' shifts by a mean 4%, and seven of those by 0.05 to 0.5 eV.", "lowest_structure_in_r²SCAN+rVV10": "Back bonds broken in the cell: 3. Added atoms that lie beneath a neighbour: 0. Atoms other than H, N, O, S and halogens that lie over 1.2 Å from the starting places that they best match: 1 Si (up to 3.8 Å; 1 lifted by over 1.5 Å, and at most 2.4). Still whole: 0 of the 2 HF. New bonds among the surface's own atoms: 1 Si–Si.", "reaction_energies_eV (negative is downhill)": [{"reaction": "HF(g) → HF(surface, split or whole)", "mean_from_the_starting_surface": {"r²SCAN+rVV10": -1.0, "RPBE": -0.58, "rev-vdW-DF2": -0.84, "HSE06": -0.77}, "methods_on_its_sign": "they agree", "mean_from_1_to_2_in_the_cell": {"r²SCAN+rVV10": -1.98, "RPBE": -1.45, "rev-vdW-DF2": -1.72, "HSE06": -1.78}}], "taking_off_an_atom": {"about": "The energy to take one atom of the surface into the gas, alone or with ligands from within 5 Å. PET-MAD-S ranked up to 12 unlike atoms that have enough within that reach, mostly with only their own and the nearest others, and DFT relaxed what the easiest of those left behind. That had no further search, so each value is an upper bound on its reaction's energy in this cell. A lone atom was taken from a modified site. Bonds and moves are net changes, since a like atom can drop into the hole. Only these products were tried.", "from_the_starting_surface": [{"leaves_as": "SiH(g)", "its_unpaired_electrons_in_r²SCAN+rVV10": 1, "energy_eV": {"r²SCAN+rVV10": 8.94, "RPBE": 7.86, "rev-vdW-DF2": 8.6, "HSE06": 8.72}, "methods_on_the_sign": "they agree", "bonds_cut": {"C–Si": 3, "Si–H": 2}, "net_bonds_gained_by_the_rest": {"C–H": 1}, "its_ligands": "It had 1 of its 1 ligand, but by the net change it left 1 of those behind, and took 1 from other atoms.", "atoms_tried": 1, "largest_move_of_the_rest_Å": 1.93}]}, "the_modified_layer": {"about": "All in r²SCAN+rVV10, as means over each group. For the surface's own atoms, two numbers are the values before and after the modification. Bonds are judged by distance. A back bond joins two of the starting surface's atoms, other than H and terminal groups, and counts as broken once it's 25% longer or another atom has gone into it. ICOHP (more negative for a stronger covalent bond, and not a bond energy) and the bond order ICOBI come from our DFT code's own, still provisional projection, and compare only between bonds of the same elements. Bader's charges are left out where their basins are in doubt. Löwdin's depend on the projection, and show only trends. The starting surface already has atoms like the added ones, so which count as added, here and in the structure, goes only by matching their places, and differs from the net change. That also counts any contact that has only slipped across our limit for a bond, with hardly a move.", "added_atoms": [{"atoms": "2 F, bonded to 1 Si", "height_over_those_Å": 1.61, "Bader_charge_e": -0.88, "Löwdin_charge_e": -0.48, "F–Si": {"length_Å": 1.608, "ICOHP_eV": -8.59, "ICOBI": 0.65}}, {"atoms": "2 H, bonded to 1 C", "height_over_those_Å": 0.45, "Bader_charge_e": 0.0, "Löwdin_charge_e": 0.18, "H–C": {"length_Å": 1.082, "ICOHP_eV": -9.13, "ICOBI": 0.89}}], "net_change_in_the_count_of_H_atoms, by_their_bonds_to_atoms_other_than_H": {"H on C": 3, "H on Si": -1}, "lowest_and_highest_added_atom_over_the_starting_top_Å": [-1.65, 0.08], "mean_distance_to_the_nearest_like_added_atom_Å": {"H": 1.62, "F": 5.32}, "the_surface's_atoms": [{"atoms": "2 C, bonded to 1 H of the added atoms", "rise_Å": 0.0, "Bader_charge_e": [-2.89, -2.19], "change_of_Löwdin_charge_e": 0.07, "back_bonds_an_atom": {"before": 4.0, "kept": 3.0, "broken": 1.0}, "kept_back_bonds": {"to": "Si", "length_Å": [1.883, 1.867], "ICOHP_eV": [-7.08, -7.27], "ICOBI": [0.839, 0.851]}}, {"atoms": "2 Si, bonded to 1 F of the added atoms", "rise_Å": -0.04, "Bader_charge_e": [2.87, 3.06], "change_of_Löwdin_charge_e": 0.44, "back_bonds_an_atom": {"before": 3.0, "kept": 3.0}, "kept_back_bonds": {"to": "C", "length_Å": [1.879, 1.85], "ICOHP_eV": [-7.02, -7.53], "ICOBI": [0.842, 0.822]}}], "broken_back_bonds_in_the_cell": 3}, "levels_eV": {"about": "The edges are the highest filled and lowest empty levels on the mesh, from the vacuum over the top face. The whole slab's are often states of its untreated back, so the upper half's take only levels with a third or more of their weight above about the starting slab's middle, and can jump by 1 eV or more as a level crosses that share. They are a thin slab's, which may be surface states, and aren't the bulk's ionisation energy or electron affinity.", "edges": {"r²SCAN+rVV10": {"before": {"whole_slab": [-6.13, -3.29], "upper_half": [-6.39, -3.29]}, "after": {"whole_slab": [-6.36, -3.58], "upper_half": [-6.65, -3.58]}}, "HSE06": {"before": {"whole_slab": [-6.5, -3.08], "upper_half": [-6.76, -3.08]}, "after": {"whole_slab": [-6.76, -3.4], "upper_half": [-7.07, -3.4]}}}, "rise_of_the_vacuum_level_over_the_held_atoms'_potential": {"r²SCAN+rVV10": 0.22, "RPBE": 0.22, "rev-vdW-DF2": 0.21, "HSE06": 0.26}}, "other_structures": {"others_that_r²SCAN+rVV10_relaxed_to_within_0.01_to_0.2_eV_a_cell": 4}, "structure": {"about": "Relaxed in r²SCAN+rVV10, in Cartesian Å, and without its 60 deepest atoms.", "cell": [[10.652, 0.0, 0.0], [-5.326, 9.225, 0.0], [0.0, 0.0, 30.0]], "added": ["F 2.65 4.61 12.84", "F 5.35 0.04 12.84", "H -3.12 6.87 11.11", "H -3.14 8.49 11.11"], "others": ["H 0.91 7.00 14.32", "H -0.22 4.86 14.30", "H -1.48 6.89 13.95", "Si -0.17 6.22 13.69", "H 2.67 1.58 12.77", "H 5.28 6.15 12.77", "H 7.99 4.54 12.77", "H 10.60 0.01 12.77", "H 5.34 3.08 12.76", "H 8.00 1.55 12.76", "H 2.70 7.71 12.76", "H 0.00 3.02 12.75", "Si 0.03 6.13 11.33", "Si 2.66 1.58 11.29", "Si 5.29 6.13 11.29", "Si 7.99 4.56 11.28", "Si 10.61 0.02 11.28", "Si 5.33 3.07 11.27", "Si 2.68 7.69 11.27", "Si 7.99 1.54 11.27", "Si 0.00 3.07 11.27", "Si 5.37 0.03 11.23", "Si 2.66 4.61 11.23", "H -1.73 7.72 11.10", "C 1.79 6.14 10.67", "C -0.89 4.61 10.66", "C 7.03 6.03 10.66", "C 4.44 1.53 10.66", "C 4.42 4.60 10.65", "C 1.70 0.12 10.65", "C 1.77 3.10 10.65", "C -0.74 7.69 10.65", "C 4.45 7.69 10.65", "C 7.12 0.01 10.65", "C 7.09 3.05 10.64", "C 9.75 1.55 10.64", "Si 7.10 6.14 8.78", "Si 1.77 0.01 8.77", "Si -0.88 7.68 8.77", "Si -0.89 4.62 8.77", "Si 1.77 6.15 8.77", "Si 4.44 7.69 8.76", "Si 4.44 1.54 8.76", "Si 4.44 4.61 8.76", "Si 1.77 3.08 8.76", "Si 7.10 3.07 8.76", "Si 7.11 0.00 8.75", "Si 9.76 1.54 8.75", "C -2.66 7.69 8.17", "C 0.00 6.15 8.13", "C 7.99 4.61 8.13", "C 2.66 7.69 8.13", "C 5.33 6.15 8.13", "C 2.66 1.54 8.13", "C 0.00 3.08 8.13", "C 5.32 3.07 8.13", "C 5.33 0.00 8.13", "C 2.66 4.61 8.12", "C 0.00 0.00 8.12", "C 7.99 1.54 8.12"]}, "beyond_DFT": {"method": "The RPA is exact exchange and the random-phase approximation's correlation on PBEsol's orbitals, in our DFT code, as single points without spin on the r²SCAN+rVV10 structures, and rSE adds renormalised single excitations. The slabs have one shifted k-point, or 2×2 where that needed a large correction, and 10 Å or more of vacuum, and the response a cutoff of 200 eV, with our DFT code's own corrections for the mesh and that cutoff. A 2×2 mesh moved three such energies by at most 2%, and six with large corrections by 1 to 22% (about 0.02 eV at most). 400 eV moved three on Si(100) by about 1%. These values haven't been checked against measurements.", "k_mesh": "1×1", "reaction": "HF(g) → HF(surface, split or whole)", "mean_from_the_starting_surface_eV": {"RPA": -0.78, "RPA+rSE": -0.96}}, "run_times": ["r²SCAN+rVV10 relaxation of the starting surface in our DFT code, with other functionals' single points (120 atoms): 1,669 s on 16 vCPUs (Intel Xeon).", "r²SCAN+rVV10 relaxations of a gas in our DFT code, with other functionals' single points, 3 runs (2 atoms): 476 to 1,851 s each on 8 vCPUs (AMD EPYC).", "relaxations with the treatment undone, on the learned potential PET-MAD-S (1.6): 23 s on 16 vCPUs (AMD EPYC 9755).", "r²SCAN+rVV10 relaxations of the surfaces that products leave behind, in our DFT code, with other functionals' single points, 4 runs (118 to 122 atoms): 731 to 6,691 s each on 16 vCPUs (AMD EPYC, Intel Xeon).", "HSE06 single points in our DFT code, from r²SCAN+rVV10's states (120 atoms): 1,717 s on 32 vCPUs (Intel Xeon).", "HSE06 single points in our DFT code, from r²SCAN+rVV10's states, 3 runs (118 to 124 atoms): 38 to 57 s each on one H100.", "basin hopping on the learned potentials PET-MAD-XS and PET-MAD-S (1.6), 2 runs (124 atoms): 1,497 to 2,134 s each on 16 vCPUs (AMD EPYC).", "random changes to structures, with no calculation, 2 runs: 11 s each on 4 vCPUs (AMD EPYC, Intel Xeon).", "relaxations with a learned potential, and not DFT, 3 runs (124 atoms): 1 to 24 s each on one shared H100.", "r²SCAN+rVV10 relaxations of a coverage's candidates in our DFT code, with other functionals' single points (124 atoms): 3,246 s on 16 vCPUs (Intel Xeon).", "the RPA on PBEsol's orbitals, in our DFT code, 2 runs (120 to 124 atoms): 37 to 38 s each on one H100.", "the RPA on PBEsol's orbitals, in our DFT code (2 atoms): 10 s on one H200."]}